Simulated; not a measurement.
{"formula": "Rb4ScPu3S8", "space_group": "R-3m", "property": "magnetic ground state among collinear orders", "method": {"name": "r²SCAN+rVV10", "program": "dft", "known_error": "On compounds of Ce, Yb and the actinides in our tests, it told rightly whether a magnet has a net moment or is an antiferromagnet in 29 of 41, and gave moments to 30 of 43 that have no magnetic order."}, "notes": ["The moments are spins alone, and a site's is that within a sphere whose radius is about 0.4 of its atom's shortest bond.", "A label such as S1 counts that element's sites, in the structure's order.", "The values with spin–orbit coupling rest on a further run, with no atom moved and the spins started along c. All the others leave it out. A small change in an actinide's spin doesn't show that the coupling matters little.", "A partly filled 5f shell has several states in r²SCAN, and a calculation can end in one that is up to 0.1 eV per atom above the lowest, with another gap and another ranking of the magnetic orders.", "The moments on plutonium are the spins alone, without the orbital moment, which opposes the spin and is usually as large or larger. The real moments on plutonium, and their order, may be quite different, or they may vanish. With five 5f electrons plutonium's real moment is about 1 μB at most, and with six it is zero, so a larger spin here doesn't mean a larger real moment.", "r²SCAN puts the filled 5f levels of plutonium too high and the empty ones too low, so the real gap may be much wider than r²SCAN's.", "With spin–orbit coupling a gap in r²SCAN+rVV10 is usually too narrow, so it needn't be nearer the real one than the gap without."], "caution": "Some of these results are doubtful; see the notes after them.", "structure": {"cell": {"a": 8.153, "c": 22.72}, "sites": [["Rb", "3a", 0, 0, 0], ["Rb", "9e", 0.5, 0, 0], ["Sc", "3b", 0, 0, 0.5], ["Pu", "9d", 0.5, 0, 0.5], ["S", "6c", 0, 0, 0.2328], ["S", "18h", 0.1588, 0.8412, 0.5634]], "relaxed_in": "r²SCAN+rVV10", "starting_structure": "a calculated one from the Alexandria database"}, "values": {"magnetic_order": "ferromagnetic", "kind_of_order_is_decided_in_this_method": false, "net_moment_μB_per_formula_unit": 15.0, "magnetisation_T": 0.4, "site_moments_μB": {"Sc": 0.03, "Pu": 4.73, "S1": -0.07, "S2": -0.05}, "with_spin_orbit": {"sizes_of_spin_moments_μB": {"Pu": 4.54}, "net_spin_moment_μB_per_formula_unit": 14.54}, "without_it_on_the_same_k_points": {"sizes_of_spin_moments_μB": {"Pu": 4.73}, "net_spin_moment_μB_per_formula_unit": 15.0}, "list_of_orders": [{"order": "parallel spins", "energy_meV_per_magnetic_atom": 0}, {"order": "spins opposed in none of the Pu–Pu pairs at 4.08 Å and all at 7.93 Å", "energy_meV_per_magnetic_atom": 0.1}, {"order": "spins opposed in 1/3 of the Pu–Pu pairs at 4.08 Å and 5/6 at 7.93 Å", "energy_meV_per_magnetic_atom": 14.0}, {"order": "spins opposed in 1/3 of the Pu–Pu pairs at 4.08 Å and 2/3 at 7.93 Å", "energy_meV_per_magnetic_atom": 14.1}]}, "ground_state": {"method": "r²SCAN+rVV10", "program": "dft", "energy_above_hull_meV_per_atom": 7}, "notes_on_the_results": {"notes": ["By their coarse meshes of k-points, the list's energies can be several meV off.", "The magnetic order is undecided, since the lowest states are too close to rank with confidence. One of them has opposed spins and no net moment, and the values are for another.", "This is the lowest state found from six collinear starts. The list's distances and energies, per Pu, are from rougher runs with fewer k-points, on the structure relaxed from parallel spins. With the full k-points, and relaxed only where that promised a gain, the best other state lies 0.1 meV per Pu higher. The list leaves out further states, from +25 up."]}}